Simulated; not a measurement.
{"formula": "C18H14N2O3S", "space_group": "P-1", "property": "band gap", "method": {"name": "HSE06, without phonons or spin–orbit coupling, but for the values that name the coupling", "program": "dft", "known_error": ""}, "notes": ["Coordinates of k are in the reciprocal axes of the conventional cell."], "structure": {"cell": {"a": 7.838, "b": 7.988, "c": 12.343, "alpha": 83.06, "beta": 88, "gamma": 67.29}, "sites": [["C", "2i", 0.0183, 0.4096, 0.2566], ["C", "2i", 0.0218, 0.6938, 0.8108], ["C", "2i", 0.1361, 0.5717, 0.8973], ["C", "2i", 0.1632, 0.3937, 0.8792], ["C", "2i", 0.2089, 0.7659, 0.0171], ["C", "2i", 0.2197, 0.5953, 0.9912], ["C", "2i", 0.2347, 0.8182, 0.5662], ["C", "2i", 0.2669, 0.2398, 0.9489], ["C", "2i", 0.2747, 0.3445, 0.538], ["C", "2i", 0.2949, 0.2206, 0.6312], ["C", "2i", 0.2953, 0.7781, 0.1093], ["C", "2i", 0.323, 0.4373, 0.062], ["C", "2i", 0.3948, 0.6199, 0.1793], ["C", "2i", 0.3814, 0.9234, 0.4011], ["C", "2i", 0.4093, 0.4507, 0.156], ["C", "2i", 0.398, 0.8039, 0.4962], ["C", "2i", 0.4278, 0.3315, 0.4751], ["C", "2i", 0.4667, 0.0866, 0.6632], ["H", "2i", 0.0268, 0.159, 0.1994], ["H", "2i", 0.1031, 0.3715, 0.3294], ["H", "2i", 0.1346, 0.8869, 0.9616], ["H", "2i", 0.1411, 0.4493, 0.514], ["H", "2i", 0.1298, 0.9569, 0.5573], ["H", "2i", 0.1704, 0.7283, 0.5426], ["H", "2i", 0.274, 0.7782, 0.6522], ["H", "2i", 0.2467, 1.028, 0.3775], ["H", "2i", 0.2923, 0.9093, 0.1265], ["H", "2i", 0.298, 0.0995, 0.9366], ["H", "2i", 0.4109, 0.427, 0.402], ["H", "2i", 0.4622, 0.6316, 0.2516], ["H", "2i", 0.4819, -0.0082, 0.7365], ["H", "2i", 0.4882, 0.3258, 0.2068], ["O", "2i", 0.06, 0.6945, 0.3651], ["O", "2i", 0.1359, 0.0735, 0.7814], ["O", "2i", 0.4372, 0.123, 0.1057], ["N", "2i", 0.0645, 0.4062, 0.7847], ["N", "2i", 0.3429, 0.2628, 0.0387], ["S", "2i", 0.0974, 0.2364, 0.7074]], "relaxed_in": "r²SCAN+rVV10", "starting_structure": "a measured one from the Crystallography Open Database"}, "values": {"band_gap_eV": 2.91, "gap_type": "direct", "valence_top_at": "zone-boundary point k = (0.5, 0.5, 0.5)", "conduction_bottom_at": "zone-boundary point k = (0.5, 0.5, 0.5)", "least_direct_gap_eV": 2.91, "band_gap_with_spin_orbit_eV": 2.91}, "ground_state": {"method": "r²SCAN+rVV10", "program": "dft", "energy_above_hull_meV_per_atom": 275, "band_gap_eV": 2.24, "magnetic_order": "none"}, "notes_on_the_results": {"notes": ["Spin–orbit coupling doesn't change the gap in r²SCAN on this structure, and so is taken not to change HSE06's.", "The remaining notes are on the crystal's structure and ground state.", "Its volume ends 5% smaller than in the measured structure from which it began. The calculation leaves out thermal and zero-point expansion."]}, "run_times": {"this_property": ["HSE06 single point with band energies (76 atoms, 12 k-points, bands at 6 k-points): 61 s on 32 vCPUs (Intel Xeon).", "r²SCAN single point, 2 runs (76 atoms): 7 s (18 k-points) and 60 s (75 k-points) on 16 vCPUs.", "r²SCAN single point with band energies, 2 runs (76 atoms, 18 k-points): 20 s (bands at 8 k-points) and 88 s (bands at 95 k-points) on 16 vCPUs (Intel Xeon).", "r²SCAN+SOC single point with band energies (76 atoms, 18 k-points, with a search for the band edges over many further k-points): 64 s on 16 vCPUs (Intel Xeon).", "Together these used 96 vCPU-minutes.", "Of these, the runs added for a study of the band edges with spin–orbit coupling (methods run: r²SCAN, r²SCAN+SOC) used 64 vCPU-minutes.", "A calculation may also rest on runs that weren't added for it."]}}